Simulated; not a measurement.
{"formula": "Hf2NiP", "space_group": "P2_1/m", "property": "surface energy and work function", "of": {"face": "(0 0 1)", "termination": "Hf, with P at 0.94 Å beneath it as cut"}, "method": {"name": "r²SCAN on a slab", "program": "dft", "known_error": "In our r²SCAN tests, work functions were 0.2 eV too low on average and up to 0.7 (37 faces of 16 crystals), and five elements' mean surface energies within 21% of measurement; compounds' are untested."}, "notes": ["The slab has no spin, so any moment that Ni would take up at the face is left out.", "The surface stress is rough: in our test on one face of a metal, it went from 0.8 to 1.9 N/m with the mesh and the thickness.", "The cut breaks 21.7 Hf–Hf (3.30 to 3.31 Å), 21.7 Hf–P (2.68 Å) and 10.9 Hf–Ni (2.86 Å) bonds per nm², for the two new faces together.", "The slab is bare and stoichiometric. A learned potential (PET-OMat) chose its cut and starting positions, from which r²SCAN relaxed it. A reconstruction may have been missed, and no other thickness was tried.", "The values leave out spin–orbit coupling."], "structure": {"cell": {"a": 5.158, "b": 3.573, "c": 7.406, "beta": 109.46}, "sites": [["Hf", "2e", 0.2147, 0.25, 0.4248], ["Hf", "2e", 0.7217, 0.25, 0.929], ["Ni", "2e", 0.1448, 0.25, 0.7914], ["P", "2e", 0.6408, 0.25, 0.2897]], "relaxed_in": "r²SCAN", "starting_structure": "a calculated one from the Materials Project", "slab": {"atoms": 16, "thickness_A": 14.0, "surface_cell": {"a": 3.57, "b": 5.16, "gamma": 90.0}}}, "values": {"surface_energy_J_per_m2": 2.52, "work_function_eV": 2.8, "tensile_surface_stress_averaged_over_directions_N_per_m": -1.8, "outer_atoms_move_out_from_slab_middle_A": {"Hf": -0.38}}, "ground_state": {"method": "r²SCAN", "program": "dft", "energy_above_hull_meV_per_atom": 0, "magnetic_order": "none"}, "run_times": {"this_property": ["The learned potential PET-OMat, first guess at the structure, which DFT may not use (8 atoms): 13 s on 4 vCPUs (AMD EPYC).", "The learned potential PET-OMat, screening and relaxations of candidate slabs, 4 runs (at most 112 atoms): from 38 s (1 face) to 3.3 min (13 faces) on 16 vCPUs (AMD EPYC), summing to 5.6 min.", "r²SCAN relaxation in a fixed cell, 3 runs (24 atoms, 55 k-points, cell with vacuum): from 98 s (6 steps) to 5.1 min (5 steps) on 4 vCPUs (Intel Xeon), summing to 9.1 min.", "r²SCAN single point, 5 runs: from 52 s (8 atoms, 1,792 k-points) to 6.9 min (24 atoms, 128 k-points, cell with vacuum) on 4 vCPUs (Intel Xeon), summing to 20 min.", "r²SCAN relaxation in a fixed cell (16 atoms, 77 k-points, cell with vacuum, 5 steps): 28 s on 16 vCPUs (AMD EPYC).", "r²SCAN single point, 2 runs: 30 s (8 atoms, 1,760 k-points) and 31 s (16 atoms, 176 k-points, cell with vacuum) on 16 vCPUs (AMD EPYC).", "Together these used 3.9 vCPU-hours.", "These runs were for 4 cuts of its faces together."]}}